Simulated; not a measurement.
{"formula": "YMg4Ag2", "space_group": "P4_2/mnm", "property": "electric field gradients and quadrupole couplings", "method": {"name": "r²SCAN", "program": "dft", "known_error": "In our tests on 74 crystals, 83 quadrupole couplings of various elements lay typically 10% from the measured ones, and within 25% four times in five, though small ones can be far off."}, "notes": ["The gradients are for atoms at rest. Vzz is the tensor's principal value of largest size. A coupling is the size of eQVzz/h, for the isotope's tabulated quadrupole moment Q (Stone, IAEA, INDC(NDS)-0833, 2021)."], "caution": "Some of these results are doubtful; see the notes after them.", "values": {"sites": {"Y": {"Vzz_1e21_V_per_m2": -0.86, "asymmetry": 0.53}, "Mg": {"Vzz_1e21_V_per_m2": 0.66, "asymmetry": 0.34, "Vzz_axis": "at right angles to c", "isotope": "25Mg", "quadrupole_coupling_size_MHz": 3.16, "highest_NQR_line_MHz": 0.929}, "Ag": {"Vzz_1e21_V_per_m2": -1.52, "asymmetry": 0.23}}}, "structure": {"cell": {"a": 8.261, "c": 4.497}, "sites": [["Y", "2a", 0, 0, 0], ["Mg", "8i", 0.1614, 0.5898, 0], ["Ag", "4f", 0.2807, 0.2807, 0]], "relaxed_in": "r²SCAN", "starting_structure": "a calculated one from the Alexandria database"}, "ground_state": {"method": "r²SCAN", "program": "dft", "energy_above_hull_meV_per_atom": 31, "magnetic_order": "none"}, "notes_on_the_results": {"notes": ["At Y and Ag, a coarser mesh of k-points may change the gradient by up to a quarter, or by 0.04 × 10²¹ V/m² where it is small."]}, "run_times": {"this_property": ["r²SCAN single point with electric field gradients (14 atoms, 686 k-points): 13 s on 16 vCPUs (AMD EPYC).", "r²SCAN single point with electric field gradients (14 atoms, 300 k-points): 26 s on 4 vCPUs (AMD EPYC).", "Together these used 5.2 vCPU-minutes."]}}